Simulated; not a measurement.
{"formula": "Fe2NiAl", "space_group": "Immm", "property": "plasma frequency and Fermi velocity", "method": {"name": "r²SCAN", "program": "The DFT code and BoltzTraP2 26.3.1", "known_error": "In our tests on 28 metals, its plasma frequencies missed the measured ones by 13% in the median and were mostly too high, most of all in the magnets Fe and FeSn, at 1.7 and 2.6 times the measured."}, "notes": ["BoltzTraP2 interpolated the bands from 638 irreducible k-points. The sums over the Fermi surface are at 300 K, without spin–orbit coupling. The plasma frequency is Drude's, unscreened. All electrons are taken to have one mean free path λ, which isn't calculated. Correlations that make electrons heavier are left out.", "These are the figures of the magnetic order that is given, and can change much with that order.", "The remaining notes are on the crystal's structure and ground state.", "r²SCAN puts the magnetic metals Cr, Fe and Co too low in energy beside many of their compounds, so one that has been made can seem unstable, most of all where that element is among its competing phases.", "r²SCAN can give a metal moments that are too large, or that the real one lacks, and can choose the wrong order."], "caution": "The crystal's structure or ground state is in some doubt; see the notes after the results.", "values": {"plasma_frequency_eV": 5.92, "rms_fermi_velocity_1e5_m_per_s": 5.53, "resistivity_times_mean_free_path_1e-16_ohm_m2": 9.17, "lowest_plasma_frequency_eV": 5.42, "highest_plasma_frequency_eV": 6.26, "resistivity_times_mean_free_path_along_best_axis_1e-16_ohm_m2": 7.64, "resistivity_times_mean_free_path_along_worst_axis_1e-16_ohm_m2": 12.8, "spin_polarisation_of_current_percent": 54}, "structure": {"cell": {"a": 2.957, "b": 3.917, "c": 8.18}, "sites": [["Fe", "4i", 0, 0, 0.2443], ["Ni", "2b", 0, 0.5, 0.5], ["Al", "2d", 0.5, 0, 0.5]], "relaxed_in": "r²SCAN", "starting_structure": "a calculated one from the Alexandria database"}, "ground_state": {"method": "r²SCAN", "program": "dft", "energy_above_hull_meV_per_atom": 75, "magnetic_order": "ferromagnetic"}, "notes_on_the_results": {"notes": ["The plasma frequency is 6.26 eV along a, 6.05 along b and 5.42 along c, with a root mean square of 5.92.", "The resistivity times λ is 7.64 × 10⁻¹⁶ Ω m² along a, 8.45 along b and 12.8 along c, with a harmonic mean of 9.17.", "The mean plasma frequency is 5.20 eV for the majority spin and 2.83 eV for the minority spin, which add in squares. In these sums the two spins have 0.16 and 0.36 states per eV and atom, with root-mean-square velocities of 8.72 and 3.18 × 10⁵ m/s. With one relaxation time, the current's spin polarisation is 54%, in favour of the majority spin.", "The remaining notes are on the crystal's structure and ground state.", "Another structure of this formula, one from OQMD in space group F-43m, lies 26 meV per atom below the crystal."]}, "run_times": {"this_property": ["r²SCAN single point with band energies, 3 runs (4 atoms, 4,608 k-points, spin-polarised): from 15 s (bands at 249 k-points) to 25 s (bands at 320 k-points) on 16 vCPUs (Intel Xeon), summing to 64 s.", "BoltzTraP2, band interpolation and Boltzmann transport, 2 runs (4 atoms, 9 bands): 22 s (638 irreducible k-points) and 25 s (249 irreducible k-points) on 4 vCPUs (AMD EPYC).", "Together these used 20 vCPU-minutes."]}}